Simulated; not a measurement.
{"material": "amorphous Ta₂₇Te₇₃ oxide", "nominal_atomic_percent": {"O": 68.1, "Ta": 8.61, "Te": 23.29}, "how_its_cells_were_made": "The learned potential PET-MAD-S 1.6 cooled 6 melts of about 98 atoms (starting temperature 3600 to 4200 K) at 79 to 91 K/ps, with its pressure corrected to DFT's, to 45% of their starting temperature, and then to 300 K in a few ps. VASP, in r²SCAN+rVV10 without spin, then relaxed each glass's atoms and volume at 0 K. Springs kept the hot anions from pairing. So fast a quench leaves more disorder than a real glass has, and the composition may really crystallise or unmix.", "cell": "Number 5 of 6. One cell's values scatter about the glass's.", "atoms_in_the_cell": {"O": 66, "Ta": 8, "Te": 23}, "structure": {"method": "A learned potential's quench, last relaxed in r²SCAN+rVV10 by our DFT code.", "cubic_cell_side_angstrom": 11.372, "positions_angstrom": {"O": [[7.32, 4.78, 1.41], [7.19, 0.55, 1.18], [3.95, 7.75, 1.02], [6.19, 6.09, 10.51], [3.12, 9.41, 10.19], [11.21, 5.75, 9.18], [4.52, 11.07, 5.86], [3.38, 9.99, 1.94], [4.84, 4.43, 8.51], [2.54, 2.77, 1.64], [8.73, 9.94, 0.54], [0.7, 7.51, 6.64], [6.37, 2.72, 11.07], [9.45, 3.01, 9.67], [7.21, 1.03, 4.42], [3.18, 7.76, 7.51], [8.2, 9.69, 3.89], [6.09, 3.67, 5.15], [1.27, 4.98, 3.42], [2.26, 4.38, 7.41], [9.46, 0.41, 6.49], [11.26, 3.82, 11.34], [11.23, 6.91, 4.28], [5.73, 5.93, 3.42], [10.93, 1.02, 4.33], [8.65, 8.18, 7.83], [8.48, 5.59, 8.85], [2.95, 9.05, 4.71], [0.74, 2.73, 8.75], [6.17, 9.26, 1.21], [10.27, 9.3, 9.69], [7.51, 0.45, 9.8], [0.26, 10.05, 5.03], [10.93, 1.16, 0.56], [4.88, 9.91, 8.18], [8.29, 3.75, 6.95], [5.46, 8.44, 5.63], [5.09, 10.98, 10.84], [5.03, 1.44, 8.95], [2.4, 4.52, 10.04], [8.46, 6.98, 4.66], [2.19, 10.07, 7.18], [1.64, 7.33, 10.67], [9.8, 7.88, 2.31], [6.91, 1.47, 7.08], [7.11, 9.1, 9.89], [10.44, 0.49, 9.17], [2.32, 0.48, 4.37], [6.01, 6.99, 8.19], [1.81, 5.48, 1.2], [1.18, 10.25, 0.52], [8.99, 3.0, 4.41], [4.55, 4.78, 0.84], [1.73, 1.36, 10.63], [1.27, 7.94, 2.02], [10.1, 4.94, 2.38], [8.71, 7.34, 10.9], [8.88, 2.75, 1.22], [2.83, 1.58, 6.98], [10.95, 6.33, 0.56], [2.62, 3.21, 4.76], [5.56, 10.59, 3.44], [0.07, 3.53, 5.54], [9.96, 5.86, 6.47], [10.94, 9.96, 7.39], [3.83, 5.57, 5.38]], "Ta": [[0.9, 5.54, 10.66], [10.98, 2.03, 10.12], [2.4, 8.68, 0.43], [6.93, 10.48, 11.23], [7.7, 7.38, 9.15], [7.54, 2.58, 5.7], [0.25, 6.38, 2.46], [4.08, 9.24, 6.49]], "Te": [[3.01, 4.41, 2.26], [9.8, 4.59, 7.96], [11.31, 0.26, 6.16], [8.1, 7.93, 3.11], [6.75, 10.65, 4.91], [2.67, 3.09, 8.72], [4.67, 6.11, 9.22], [9.37, 10.45, 8.39], [1.44, 8.56, 8.03], [9.45, 4.56, 0.62], [6.77, 2.08, 9.12], [10.0, 8.64, 0.1], [3.7, 1.47, 5.36], [1.73, 10.11, 3.77], [5.68, 5.64, 5.24], [5.93, 6.01, 1.12], [3.93, 11.06, 9.35], [1.83, 4.74, 5.54], [10.77, 2.86, 3.89], [10.25, 7.57, 5.78], [4.84, 8.94, 2.51], [1.36, 0.76, 0.98], [6.97, 2.4, 1.43]]}}, "density": {"method": "The volume that VASP's r²SCAN+rVV10 gave after the learned potential's quench.", "known_error": "It was 4% from the measured density (root mean square) in 45 oxide glasses and dense films.", "g_per_cm3": 6.14}, "thermal_conductivity": {"method": "Calculated by the harmonic theory of Allen and Feldman, in r²SCAN+rVV10 without spin, by our plane-wave PAW DFT code. That relaxed the cell's atoms again at its volume, to 0.003 eV/Å, and found its force constants by perturbation theory, at 500 eV and Γ. They were interpolated to 4×4×4 wavevectors, with the long-ranged forces of the Born charges. A mode's diffusivity sums its couplings to the others by the heat flux, and we gave that sum's delta function a Gaussian's standard deviation of 0.97 meV, which is four spacings of the lower half of the modes. The modes have Bose–Einstein statistics, and the structure is frozen at every temperature. Anharmonicity, the long free paths of sound waves, any electrons' heat and a film's interfaces are left out.", "known_error": "It usually reads low, and it failed its check on films. For about 55 bulk oxide glasses at room temperature, it gave a median 0.8 of the measured value, and 0.65 to 1.1 for eight in ten. About a quarter of those were measured as diffusivities, which we multiplied by our own heat capacities. For 19 oxide and nitride films the median was 0.8 too, but that range was 0.5 to 1.6, and it predicted the changes between one laboratory's films no better than assuming none. In–Zn and In–Ga–Zn oxides read 0.45 to 0.75, and no oxide of Hf or Zr could be checked. Other temperatures are nearly unchecked, and the cold values can be much lower still, as Si₃N₄'s was at 100 K.", "cautions": ["Some of these results are doubtful; see the notes after them."], "at_300_k_w_per_m_k": 0.554, "along_x_y_and_z_at_300_k_w_per_m_k": [0.522, 0.599, 0.543], "by_temperature_w_per_m_k": {"100 K": 0.308, "150 K": 0.402, "200 K": 0.469, "250 K": 0.518, "300 K": 0.554, "400 K": 0.602, "500 K": 0.629, "600 K": 0.646}, "notes_on_the_results": {"cautions": ["In this cell, some interpolated modes away from Γ are imaginary, and are left out."]}}, "dielectric_response": {"method": "Perturbation theory in r²SCAN+rVV10 by our DFT code, on a shifted 2×2×2 mesh, with the ions' part from the harmonic modes at Γ. One soft mode can dominate that part in a cell.", "known_error": "These weren't themselves checked against measurements. In 356 oxide cells both constants were a median 2% above those of a method in VASP, whose static constant erred by about 25% against measured oxides. That one was 1.6 to 1.8 times too high for five of nine films with much La or Zr, and only 0.4 to 0.6 of the four highest measured constants, those of Nb₂O₅, SrTa₂O₆, LaLuO₃ and a bismuth borate.", "electronic_dielectric_constant": 4.61, "static_dielectric_constant": 28.2, "mean_born_charges_e": {"O": -2.38, "Ta": 6.48, "Te": 4.56}}, "run_times": ["r²SCAN+rVV10 relaxation, perturbation theory with a field and Allen–Feldman sums in our DFT code (97 atoms): 933 s on 16 vCPUs (AMD EPYC)."]}